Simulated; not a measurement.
{"formula": "YbMg", "space_group": "Pm-3m", "property": "optical response and colour of a metal", "method": {"name": "r²SCAN", "program": "dft", "known_error": "In our tests on 21 metals, its reflectance near 633 nm missed the measured one by 4 percentage points in the median, but by 19 to 28 in copper, TiN and AuAl₂, and in an earlier test by 38 in VN."}, "notes": ["The spectrum is that of independent particles, without local fields or spin–orbit coupling. The free electrons' damping isn't calculated, but taken as 0.1 eV. The transitions between bands are smeared by 0.1 eV, and their lifetimes, which would smooth peaks and dips, are left out.", "A reflectance is a flat surface's at normal incidence, and the colour is that of its mirror reflection in daylight. They and ε are means over polarisations. The film is free-standing and has that mean ε, and the sunlight is AM1.5G. The sphere is far smaller than the wavelength, and a value for a range is a mean over photon energy. The dip is the lowest clear local minimum from 390 to 750 nm, and its place is only rough.", "Correlation, which makes the electrons of a narrow f band heavier, is left out, so the real plasma energies are probably lower. r²SCAN misplaces the f levels of Yb, so the transitions from or to them are unreliable.", "The lowest plasmon is taken as the first energy at which ε₁ rises through zero with an ε₂ under 2, or under 5 if that zero is sharp. The strongest peak of energy loss can lie far higher. Over 8 eV ε₁ often grazes zero, so the plasmon can be many eV wide, and another zero could have counted. Its energy hasn't been tested against measurement.", "The remaining notes are on the crystal's structure and ground state.", "r²SCAN binds trivalent Yb too weakly, by about 0.6 eV for each Yb atom beyond its usual error, and divalent YbCl₂ by 0.4, in our tests against measurement. It also puts Yb's filled 4f levels too high, which narrows the gap of a compound of divalent Yb or closes it."], "caution": "The crystal's structure or ground state is in some doubt; see the notes after the results.", "structure": {"cell": {"a": 3.857}, "sites": [["Yb", "1a", 0, 0, 0], ["Mg", "1b", 0.5, 0.5, 0.5]], "relaxed_in": "r²SCAN", "starting_structure": "a calculated one from the Alexandria database"}, "values": {"unscreened_plasma_energy_of_free_electrons_eV": 4.33, "lowest_plasmon_eV": 10.89, "interband_onset_eV": null, "reflectance_percent": {"450 nm": 55, "550 nm": 59, "633 nm": 63, "650 nm": 64}, "permittivity_at_633_nm": {"ε1": -7.8, "ε2": 10}, "dip_in_reflectance": {"wavelength_nm": 400, "reflectance_percent": 46}, "interband_ε2": {"0.5 eV": 83, "0.75 eV": 48, "1 eV": 30, "1.25 eV": 17, "1.5 eV": 12, "2 eV": 9.8, "3 eV": 6.4, "5 eV": 2.0}, "plasmonic_quality_−ε1/ε2_at_633_nm": 0.77, "colour_CIELAB": {"L*": 82, "a*": -1, "b*": 5, "C*": 5}, "sunlight_absorbed_by_an_opaque_piece_percent": 32, "daylight_through_a_10_nm_film_percent": 38, "absorption_of_a_small_sphere_in_water_um2_per_um3": {"400 to 700 nm": 31, "700 to 1350 nm": 5.7}, "mean_interband_ε2_from_800_to_2500_nm": 35}, "ground_state": {"method": "r²SCAN", "program": "dft", "energy_above_hull_meV_per_atom": 2, "magnetic_order": "none"}, "notes_on_the_results": {"notes": ["With the transitions between bands, the lowest plasmon lies at 10.89 eV, where the mean ε₁ rises through zero and ε₂, with the free electrons' part, is 0.34.", "The mean ε₂ of the transitions between bands is already over 1 at 0.3 eV, the lowest energy that is looked at, so no onset is given. A clear window, in which it stays under 1 just above the plasmon, is looked for only where the plasmon lies under 5 eV.", "Between 0.5 and 5 eV, a small sphere of it in water absorbs with its most prominent peak at 4.68 eV, where its cross-section for each volume is 205 μm² per μm³ and ε is −2.9 + 2.3i. The sphere's plasmon needs ε₁ near −3.5 and a small ε₂.", "The remaining notes are on the crystal's structure and ground state.", "Spin–orbit coupling takes the ground state's density of states at the Fermi level from 1.16 to 2.03 per eV per atom. So large a change may come from a sharp peak, and is then unreliable."]}, "run_times": {"this_property": ["r²SCAN single point with independent-particle optics (2 atoms, 11×11×11 k-mesh, 40 bands, k·p interpolation between the k-points): 30 s on 4 vCPUs (Intel Xeon)."]}}